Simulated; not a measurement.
{"material": "amorphous Al₅₂Mg₂₄Zr₂₄ oxide", "family": "silicate glasses and oxynitrides", "design": {"base": "Al", "second": "Mg", "second_percent": 24, "third": "Zr", "third_percent": 24, "fourth": null, "fourth_percent": 0, "nitrogen": 0}, "nominal_atomic_percent": {"Al": 20.8, "Mg": 9.6, "O": 60.0, "Zr": 9.6}, "method": "One cell of this glass, which learned potentials quenched from the melt and DFT then relaxed. One cell's values scatter about the glass's. Springs kept the hot anions from pairing. So fast a quench leaves more disorder than a real glass has, and the composition may really crystallise or unmix. VASP then calculated the cells in r²SCAN+rVV10 at one k-point, without spin. A cell counts as relaxed if no force is over 0.15 eV/Å. A learned potential proposes how the ions follow a strain or a field, and directions in which it slides are pinned. That can leave one cell's modulus a fifth too high. The moduli are Voigt's averages, an upper bound. Neighbours are counted within 1.32 times the cation's usual distance to its three nearest anions, and their means are over the cations. The mean bond length averages each kind of bond's median. The formation energy is from the elements' crystals and molecules, whose runs had their own cutoff and k-meshes, with no correction. The electrons' responses are plain r²SCAN's. The spectrum is of independent electrons on a finer mesh, with the empty bands raised by HSE06's shift. Tauc's line is fitted where α is 30,000 to 200,000 per cm, and no gap is given where it ends well below the cells' lowest transitions. The index is at 633 nm, from ε∞ in a finite field, with that spectrum's dispersion.", "check_against_measurements": {"summary": "Against measurements on dense films and bulk glasses of oxides and oxynitrides, this method's mean error, and its root-mean-square error in a change, were: density 1% low and 5% (45 cases); Young's modulus 18% low and 21% (29 cases); index 1% high and 3% (34 cases); dielectric constant κ 3% low and 37% (76 cases); Tauc gap 13% low and 23% (31 cases, and 1 with no value). Over amorphous materials of all sorts, they were 1% high and 2% for 50 bond lengths, and 1% high and 13% for 53 coordination numbers. No formation energy or thermal conductivity was compared.", "properties": {"density": {"bar": "met", "least_change_taken_as_resolved": "12%"}, "Young's modulus": {"bar": "missed, with an error in a change of 21% (23% among films), against a bar of 11% and 64% for predicting no change", "least_change_taken_as_resolved": "26%"}, "refractive index": {"bar": "missed, with an error in a change of 4.1% among films, against a bar of 3.5% and 19% for predicting no change", "least_change_taken_as_resolved": "7%"}, "dielectric constant κ": {"bar": "missed, with an error in a change of 37% (45% among films), against a bar of 15% and 90% for predicting no change", "least_change_taken_as_resolved": "57%"}, "Tauc gap": {"bar": "missed, with an error in a change of 23%, against a bar of 9% and 39% for predicting no change", "least_change_taken_as_resolved": "26%"}, "mean bond length": {"bar": "missed, with an error in a change of 2.7% among films, against a bar of 2% and 22% for predicting no change", "least_change_taken_as_resolved": "4%"}, "mean coordination number": {"bar": "missed, with an error in a change of 13% (15% among films), against a bar of 10% and 69% for predicting no change", "least_change_taken_as_resolved": "17%"}}}, "atoms_in_the_cell": {"Al": 22, "Mg": 10, "O": 63, "Zr": 10}, "density_g_per_cm3": 3.767, "youngs_modulus_gpa": 145.131, "mean_coordination": 5.048, "mean_bond_length_angstrom": 1.948, "formation_energy_ev_per_atom": -3.263, "static_dielectric_constant": 13.891, "refractive_index": 1.821, "tauc_gap_ev": 5.578, "bulk_modulus_gpa": 113.931, "shear_modulus_gpa": 56.353, "electronic_dielectric_constant": 3.239, "hse06_gap_between_levels_at_gamma_ev": 5.117, "failures": [], "structure_from_the_learned_potential": {"cubic_cell_side_angstrom": 10.678, "positions_angstrom": {"Al": [[7.729, 1.492, 2.145], [0.625, 10.335, 8.561], [4.783, 5.42, 2.801], [7.71, 7.15, 6.217], [0.837, 4.274, 4.255], [4.987, 6.889, 7.614], [9.313, 10.432, 0.58], [6.025, 10.378, 4.26], [7.259, 4.554, 1.241], [0.032, 1.248, 3.29], [0.473, 1.95, 6.225], [5.045, 2.482, 3.44], [7.428, 8.248, 9.247], [8.699, 5.459, 8.299], [4.131, 8.433, 2.66], [4.081, 9.698, 6.456], [4.521, 7.759, 10.484], [0.538, 8.628, 3.033], [6.916, 10.662, 7.125], [8.359, 1.801, 5.991], [0.622, 4.974, 10.27], [6.49, 10.46, 10.154]], "Mg": [[4.566, 1.384, 0.993], [6.764, 7.266, 3.596], [1.008, 9.525, 5.827], [9.32, 4.223, 5.731], [8.896, 10.056, 4.513], [9.855, 6.861, 4.552], [4.113, 4.601, 10.094], [2.366, 6.3, 2.085], [1.394, 4.414, 7.621], [9.801, 4.256, 2.18]], "O": [[0.48, 6.837, 10.092], [1.722, 1.458, 4.946], [3.035, 9.472, 5.022], [1.461, 2.475, 7.992], [6.656, 7.563, 7.595], [8.795, 5.469, 0.928], [5.354, 1.08, 9.848], [0.94, 5.161, 1.383], [2.928, 8.463, 10.192], [8.391, 6.791, 9.368], [9.823, 1.725, 4.82], [5.799, 9.843, 6.002], [3.843, 10.183, 1.814], [10.042, 0.341, 9.665], [8.291, 8.123, 4.867], [9.512, 0.885, 2.014], [1.962, 0.224, 9.653], [0.615, 3.031, 2.988], [8.534, 8.847, 0.011], [0.461, 0.317, 6.971], [6.772, 1.736, 7.262], [9.527, 2.55, 7.157], [7.306, 9.959, 8.65], [8.361, 0.036, 6.211], [5.701, 8.932, 3.34], [6.45, 5.718, 2.346], [3.451, 2.289, 2.725], [6.073, 4.174, 10.621], [4.208, 6.867, 3.791], [1.522, 0.793, 2.121], [9.937, 5.022, 4.046], [3.718, 0.374, 7.422], [9.072, 6.083, 6.646], [7.569, 0.379, 0.683], [4.326, 7.201, 1.403], [9.913, 7.513, 2.646], [0.912, 7.786, 4.794], [4.811, 0.999, 4.397], [5.924, 8.731, 10.228], [5.062, 4.089, 4.099], [0.15, 10.098, 3.958], [1.812, 6.206, 6.978], [8.263, 2.67, 9.788], [0.146, 9.313, 1.102], [0.934, 8.706, 7.995], [4.474, 5.692, 6.452], [3.758, 8.106, 7.176], [3.249, 2.491, 0.016], [5.979, 1.984, 2.107], [0.69, 3.768, 5.894], [2.201, 8.324, 2.443], [7.479, 0.431, 3.669], [7.159, 4.569, 7.831], [2.133, 5.403, 4.014], [3.586, 4.745, 1.625], [4.489, 3.349, 8.376], [7.61, 3.282, 5.311], [2.19, 5.084, 9.419], [0.489, 3.162, 0.034], [10.206, 4.631, 8.803], [6.788, 6.059, 5.199], [4.466, 6.499, 9.251], [8.149, 3.239, 2.04]], "Zr": [[2.747, 6.837, 5.317], [9.596, 7.269, 0.598], [2.041, 7.23, 8.741], [2.045, 9.941, 0.737], [10.046, 2.389, 9.163], [2.073, 3.244, 1.475], [2.853, 0.54, 3.743], [3.229, 1.75, 8.697], [6.055, 4.405, 5.93], [6.445, 2.914, 9.01]]}}, "structure_relaxed_by_dft": {"cubic_cell_side_angstrom": 10.671, "positions_angstrom": {"Al": [[7.733, 1.496, 2.138], [0.62, 10.309, 8.561], [4.814, 5.511, 2.701], [7.705, 7.19, 6.207], [0.853, 4.254, 4.271], [4.987, 6.859, 7.616], [9.308, 10.432, 0.584], [6.034, 10.39, 4.259], [7.287, 4.547, 1.211], [0.047, 1.239, 3.293], [0.469, 1.932, 6.234], [5.052, 2.51, 3.405], [7.406, 8.252, 9.24], [8.669, 5.464, 8.297], [4.128, 8.43, 2.69], [4.087, 9.663, 6.448], [4.518, 7.729, 10.495], [0.514, 8.614, 3.023], [6.883, 0.006, 7.128], [8.348, 1.808, 5.981], [0.571, 4.977, 10.279], [6.474, 10.453, 10.164]], "Mg": [[4.553, 1.393, 0.988], [6.871, 7.315, 3.545], [1.012, 9.519, 5.81], [9.333, 4.226, 5.765], [8.912, 10.091, 4.531], [9.86, 6.85, 4.574], [4.09, 4.585, 10.088], [2.338, 6.292, 2.1], [1.418, 4.389, 7.63], [9.8, 4.258, 2.204]], "O": [[0.459, 6.837, 10.096], [1.718, 1.436, 4.954], [3.059, 9.451, 4.997], [1.444, 2.448, 8.003], [6.641, 7.561, 7.591], [8.847, 5.415, 0.864], [5.328, 1.067, 9.848], [0.928, 5.151, 1.396], [2.922, 8.419, 10.211], [8.361, 6.791, 9.377], [9.823, 1.696, 4.825], [5.793, 9.84, 5.989], [3.833, 10.152, 1.842], [10.04, 0.339, 9.663], [8.329, 8.162, 4.877], [9.516, 0.883, 2.014], [1.96, 0.182, 9.653], [0.624, 3.017, 2.998], [8.532, 8.859, 10.663], [0.455, 0.296, 6.971], [6.739, 1.759, 7.24], [9.516, 2.551, 7.152], [7.268, 9.962, 8.65], [8.332, 0.05, 6.221], [5.711, 8.933, 3.346], [6.514, 5.767, 2.297], [3.453, 2.293, 2.712], [6.064, 4.185, 10.617], [4.193, 6.871, 3.794], [1.526, 0.77, 2.146], [9.946, 5.008, 4.069], [3.717, 0.346, 7.411], [9.054, 6.105, 6.648], [7.568, 0.377, 0.688], [4.351, 7.177, 1.436], [9.867, 7.492, 2.655], [0.919, 7.779, 4.791], [4.831, 1.035, 4.389], [5.914, 8.718, 10.244], [5.091, 4.141, 4.008], [0.155, 10.08, 3.961], [1.832, 6.174, 6.981], [8.228, 2.652, 9.781], [0.132, 9.299, 1.127], [0.931, 8.679, 7.997], [4.491, 5.664, 6.447], [3.761, 8.078, 7.165], [3.207, 2.46, 0.022], [5.981, 1.979, 2.082], [0.706, 3.746, 5.908], [2.183, 8.306, 2.428], [7.485, 0.45, 3.666], [7.147, 4.572, 7.805], [2.128, 5.396, 4.018], [3.583, 4.757, 1.597], [4.443, 3.342, 8.423], [7.628, 3.299, 5.294], [2.156, 5.077, 9.438], [0.463, 3.162, 0.041], [10.176, 4.625, 8.797], [6.797, 6.122, 5.151], [4.454, 6.48, 9.252], [8.153, 3.241, 2.044]], "Zr": [[2.752, 6.833, 5.314], [9.567, 7.27, 0.593], [2.037, 7.195, 8.745], [2.037, 9.911, 0.76], [10.023, 2.39, 9.166], [2.062, 3.256, 1.471], [2.879, 0.551, 3.745], [3.218, 1.715, 8.704], [6.063, 4.448, 5.829], [6.421, 2.939, 8.978]]}}, "run_times": ["melt and quench on the learned potential PET-MAD-S 1.6 (with VASP's single points, to correct its pressure), 6 runs (98 to 105 atoms): 5,794 to 7,471 s each on 4 vCPUs (AMD EPYC).", "r²SCAN+rVV10 relaxation in VASP, 6 runs (98 to 105 atoms): 188 to 360 s each on 16 vCPUs (AMD EPYC, Intel Xeon).", "r²SCAN response to a field in VASP, 4 runs (98 to 105 atoms): 567 to 1,304 s each on 16 vCPUs (AMD EPYC, Intel Xeon).", "r²SCAN+rVV10 force constants in VASP, 4 runs (98 to 105 atoms): 478 to 838 s each on 16 vCPUs (AMD EPYC, Intel Xeon).", "r²SCAN+rVV10 elastic constants in VASP, 6 runs (98 to 105 atoms): 582 to 1,129 s each on 16 vCPUs (AMD EPYC, Intel Xeon).", "HSE06 levels in VASP, 4 runs (98 to 105 atoms): 107 to 226 s each on 16 vCPUs (AMD EPYC, Intel Xeon).", "r²SCAN optical spectrum in VASP, 4 runs (98 to 105 atoms): 330 to 720 s each on 16 vCPUs (AMD EPYC, Intel Xeon)."]}